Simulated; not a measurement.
{"formula": "Nb2V3Fe", "space_group": "P6_3/mmc", "property": "electric field gradients and quadrupole couplings", "method": {"name": "r²SCAN", "program": "dft", "known_error": "In our tests on 74 crystals, none a known magnet or with a U, 83 quadrupole couplings lay typically 10% from the measured ones, but small ones can be far off, and in four salts with nearly degenerate d orbitals Fe's Mössbauer splittings were mostly 1.6 to 3 times too large."}, "notes": ["The gradients are for atoms at rest. Vzz is the tensor's principal value of largest size. A coupling is the size of eQVzz/h, for the isotope's tabulated quadrupole moment Q (Stone, IAEA, INDC(NDS)-0833, 2021).", "The gradients are those of the magnetic state, whose order, uneven filling of the orbitals or slight distortion can give a site a gradient or an asymmetry that the structure's symmetry forbids. Where it makes a site's atoms differ, the largest is given. An NQR line leaves out the hyperfine field of that order, which would split it.", "The remaining notes are on the crystal's structure and ground state.", "r²SCAN can give a metal moments that are too large, or that the real one lacks, and can choose the wrong order."], "caution": "Some of these results are doubtful; see the notes after them.", "structure": {"cell": {"a": 5.016, "c": 8.055}, "sites": [["Nb", "4f", "1/3", "2/3", 0.0581], ["V", "6h", 0.8318, 0.6636, 0.25], ["Fe", "2a", 0, 0, 0]], "relaxed_in": "r²SCAN", "starting_structure": "a calculated one from the Open Quantum Materials Database"}, "values": {"sites": {"Nb": {"Vzz_1e21_V_per_m2": -1.21, "asymmetry": 0.0, "Vzz_axis": "along c (towards a neighbouring Nb)", "isotope": "93Nb", "quadrupole_coupling_size_MHz": 9.37, "highest_NQR_line_MHz": 1.56}, "V": {"Vzz_1e21_V_per_m2": -1.38, "asymmetry": 0.28, "isotope": "51V", "quadrupole_coupling_size_MHz": 1.74, "highest_NQR_line_MHz": 0.37}, "Fe": {"Vzz_1e21_V_per_m2": -2.3, "asymmetry": 0.0}}}, "ground_state": {"method": "r²SCAN", "program": "dft", "energy_above_hull_meV_per_atom": 0, "magnetic_order": "ferromagnetic"}, "notes_on_the_results": {"notes": ["By Löwdin's projections, Nb's d orbitals hold 4.36 electrons, and dxy + dx²−y² − (dxz + dyz)/2 − dz² is −0.04, with z along the axis of Vzz. These counts move charge from anions to cations, so they compare only between sites with like neighbours, and to about 0.03 electron. A positive imbalance makes Vzz more positive, but uneven p orbitals, which aren't counted, often outweigh it.", "At V and Fe, a coarser mesh of k-points may change the gradient by up to a quarter, or by 0.04 × 10²¹ V/m² where it is small."]}, "run_times": {"this_property": ["r²SCAN single point with electric field gradients, 2 runs (12 atoms, spin-polarised): 26 s (600 k-points) and 45 s (1,352 k-points) on 16 vCPUs (AMD EPYC).", "r²SCAN single point (12 atoms, 600 k-points, spin-polarised): 30 s on 16 vCPUs (AMD EPYC).", "Together these used 27 vCPU-minutes."]}}